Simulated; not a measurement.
{"formula": "BaBiP", "space_group": "Cmcm", "property": "plasma frequency and Fermi velocity", "method": {"name": "r²SCAN+rVV10", "program": "The DFT code and BoltzTraP2 26.3.1", "known_error": "In our tests on 28 metals, its plasma frequencies missed the measured ones by 13% in the median and were mostly too high, most of all in the magnets Fe and FeSn, at 1.7 and 2.6 times the measured."}, "caution": "Some of these results are doubtful; see the notes after them.", "values": {"plasma_frequency_eV": null, "rms_fermi_velocity_1e5_m_per_s": null, "resistivity_times_mean_free_path_1e-16_ohm_m2": null}, "structure": {"cell": {"a": 4.583, "b": 19.644, "c": 4.246}, "sites": [["Ba", "4c", 0, 0.0944, 0.25], ["Bi", "4c", 0, 0.7464, 0.25], ["P", "4c", 0, 0.473, 0.25]], "relaxed_in": "r²SCAN+rVV10", "starting_structure": "a calculated one from the Alexandria database"}, "ground_state": {"method": "r²SCAN+rVV10", "program": "dft", "energy_above_hull_meV_per_atom": 51, "magnetic_order": "none"}, "notes_on_the_results": {"notes": ["The sums over the Fermi surface are at 300 K, without spin–orbit coupling. The plasma frequency is Drude's, unscreened. All electrons are taken to have one mean free path λ, which isn't calculated. Correlations that make electrons heavier are left out. The figures below failed a check, so they are only a guide, and aren't given as values.", "The plasma frequency is 6.62 eV along c, 6.17 along a and 0.70 along b, with a root mean square of 5.24. The root-mean-square velocity is 9.86 × 10⁵ m/s. On their own k-mesh, these sums have 0.34 states per eV and atom at the Fermi level.", "The resistivity times λ is 13.3 × 10⁻¹⁶ Ω m² along c, 14.2 along a and 418 along b, with a harmonic mean of 20.3.", "These figures aren't quite converged: between the two densest k-meshes that were used, the lowest, the middle and the highest plasma frequency differ by 0.02, 0.36 and 0.00 eV, and their root mean square by 3%.", "These figures fail our check of the slopes at some points, where the interpolated ones are about 8% too shallow."]}, "run_times": {"this_property": ["r²SCAN+rVV10 single point with band energies, 15 runs (6 atoms, 270 k-points): from 6 s (bands at 84 k-points) to 32 s (bands at 2,449 k-points) on 16 vCPUs (AMD EPYC), summing to 3.9 min.", "BoltzTraP2, band interpolation and Boltzmann transport, 4 runs (6 atoms, 4 bands): from 6 s (84 irreducible k-points) to 14 s (1,306 irreducible k-points) on 4 vCPUs (Intel Xeon), summing to 36 s.", "BoltzTraP2, band interpolation and Boltzmann transport, 2 runs (6 atoms, 4 bands): 42 s (3,540 irreducible k-points) and 5.0 min (9,798 irreducible k-points) on 32 vCPUs.", "Together these used 4.1 vCPU-hours."]}}